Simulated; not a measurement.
{"material": "amorphous As₂₈Se₅₇Te₁₅", "family": "infrared chalcogenide glasses", "design": {"base": "Se", "second": "Te", "second_percent": 15, "third": "As", "third_percent": 28, "fourth": null, "fourth_percent": 0}, "nominal_atomic_percent": {"As": 28.0, "Se": 57.0, "Te": 15.0}, "method": "A learned potential (a NEP) cooled 6 melts of about 100 atoms (starting temperature 1200 K) at 0.7 K/ps, under 0.3 GPa, and another, PET-MAD, annealed them. r²SCAN+rVV10 then relaxed each glass's atoms and volume at 0 K. The melts were cooled under a load, which was chosen to bring six trial glasses near their measured densities. So fast a quench leaves more disorder than a real glass has, and the composition may really crystallise or unmix. VASP then calculated the cells in r²SCAN+rVV10 at one k-point, without spin. A cell counts as relaxed if no force is over 0.15 eV/Å. A learned potential proposes how the ions follow a strain or a field, and directions in which it slides are pinned. That can leave one cell's modulus a fifth too high. The moduli are Voigt's averages, an upper bound. Neighbours are counted within 0.4 Å of the sum of their covalent radii but not across four-membered rings, and their means are over the atoms. The mean bond length averages each kind of bond's median. The formation energy is from the elements' crystals and molecules, whose runs had their own cutoff and k-meshes, with no correction. The electrons' responses are plain r²SCAN's. The spectrum is of independent electrons on a finer mesh, with the empty bands raised by HSE06's shift. Tauc's line is fitted where α is 100,000 to 400,000 per cm. The index is at 1550 nm, from that spectrum alone. The index leaves out the defects' absorption, below the Tauc gap or under 0.25 eV in r²SCAN. A nearly gapless cell's index can be a fifth from the others'.", "check_against_measurements": {"summary": "Against measurements on chalcogenide films and glasses, this method's mean error, and its root-mean-square error in a change, were: density 3% low and 4% (32 cases, and 1 with no value); Young's modulus 14% low and 20% (32 cases); index 7% high and 11% (18 cases); dielectric constant κ 4% high and 24% (8 cases, and 2 with no value); Tauc gap 22% low and 29% (27 cases). Over amorphous materials of all sorts, they were 1% high and 2% for 50 bond lengths, and 1% high and 13% for 53 coordination numbers. Between like materials the Tauc gap did no better than predicting no change. There were too few cases to judge dielectric constant κ. No formation energy or thermal conductivity was compared.", "properties": {"density": {"bar": "met", "least_change_taken_as_resolved": "10%"}, "Young's modulus": {"bar": "missed, with an error in a change of 20%, against a bar of 13% and 44% for predicting no change", "least_change_taken_as_resolved": "22%"}, "refractive index": {"bar": "missed, with an error in a change of 11%, against a bar of 3.5% and 22% for predicting no change", "least_change_taken_as_resolved": "13%"}, "mean bond length": {"bar": "missed, with an error in a change of 2.7% among films, against a bar of 2% and 22% for predicting no change", "least_change_taken_as_resolved": "4%"}, "mean coordination number": {"bar": "missed, with an error in a change of 13% (15% among films), against a bar of 10% and 69% for predicting no change", "least_change_taken_as_resolved": "17%"}}, "failed": {"Tauc gap, between like materials": "an error in a change of 29%, against a bar of 9% and 24% for predicting no change"}}, "remarks": ["Tauc's line is fitted to the cells' mean r²SCAN spectrum of independent electrons, raised by that much, where α is 100,000 to 400,000 cm⁻¹."], "density_g_per_cm3": {"mean": 4.645, "standard_error": 0.024, "cells": 6}, "youngs_modulus_gpa": {"mean": 16.172, "standard_error": 0.968, "cells": 6}, "refractive_index": {"mean": 3.092, "standard_error": 0.035, "cells": 4}, "tauc_gap_ev": {"mean": 1.262, "standard_error": 0.036, "cells": 4}, "mean_coordination": {"mean": 2.297, "standard_error": 0.01, "cells": 6}, "mean_bond_length_angstrom": {"mean": 2.47, "standard_error": 0.003, "cells": 6}, "formation_energy_ev_per_atom": {"mean": 0.012, "standard_error": 0.002, "cells": 6}, "reuss_lower_bound_on_youngs_modulus_gpa": 14.676, "neighbours": {"As": {"As": {"number": 0.048, "median_distance_angstrom": 2.502}, "Se": {"number": 2.804, "median_distance_angstrom": 2.43}, "Te": {"number": 0.161, "median_distance_angstrom": 2.652}}, "Se": {"As": {"number": 1.377, "median_distance_angstrom": 2.43}, "Se": {"number": 0.298, "median_distance_angstrom": 2.358}, "Te": {"number": 0.316, "median_distance_angstrom": 2.569}}, "Te": {"As": {"number": 0.3, "median_distance_angstrom": 2.652}, "Se": {"number": 1.2, "median_distance_angstrom": 2.569}, "Te": {"number": 0.622, "median_distance_angstrom": 2.779}}}, "spectrum": {"note": "Near and below the gap it includes the defect states that so fast a quench leaves.", "photon_energy_ev": [0.3, 0.8, 1.3, 1.8, 2.3, 2.8, 3.3, 3.8, 4.3], "epsilon_2": [0.0, 2.949, 0.926, 2.947, 6.679, 9.419, 10.7, 10.746, 10.038]}, "notes_on_the_results": {"remarks": ["Cell 1 gave no response to a field. Its gap in r²SCAN is under 0.25 eV, which is too narrow for a finite field.", "Cell 3 gave no response to a field. Its gap in r²SCAN is under 0.25 eV, which is too narrow for a finite field.", "Cell 4 gave no response to a field. Its ε∞ was very uneven or far too large, as a level in the gap can make it, and is left out.", "HSE06's highest filled and lowest empty levels at Γ, which may be a defect's, lie 0.32, 1.45, 0.30, 0.59 eV apart in the cells. It puts the six levels on each side of the gap 0.44 eV further apart, on average, than r²SCAN does.", "The cells' own indices are 3.032, 3.163, 3.031, 3.140, and those cells' mean density is 4.635 g/cm³."]}, "run_times": ["melt and quench on a learned NEP in LAMMPS, and an anneal on PET-MAD-S 1.6, 6 runs (100 atoms): 1,005 to 1,396 s each on 4 vCPUs (AMD EPYC).", "r²SCAN+rVV10 relaxation in VASP, 6 runs (100 atoms): 525 to 1,674 s each on 16 vCPUs (AMD EPYC, Intel Xeon).", "r²SCAN response to a field in VASP, with no result, 2 runs: 107 to 159 s each on 16 vCPUs (AMD EPYC).", "r²SCAN+rVV10 elastic constants in VASP, 6 runs (100 atoms): 925 to 1,337 s each on 16 vCPUs (AMD EPYC).", "HSE06 levels in VASP, 4 runs (100 atoms): 219 to 444 s each on 16 vCPUs (AMD EPYC).", "r²SCAN optical spectrum in VASP, 4 runs (100 atoms): 406 to 1,677 s each on 16 vCPUs (AMD EPYC, Intel Xeon).", "r²SCAN response to a field in VASP, 2 runs (100 atoms): 2,557 to 4,727 s each on 16 vCPUs (AMD EPYC).", "r²SCAN+rVV10 force constants in VASP, 2 runs (100 atoms): 481 to 749 s each on 16 vCPUs (AMD EPYC, Intel Xeon)."]}